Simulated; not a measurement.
{"material": "Pm-3m YZn(100) on I4/mcm Co₂B(211)", "family": "joints between two conductors", "design": {"substrate": "Co2B", "film": "YZn", "fit": 1}, "method": "One abrupt interface between two stoichiometric slabs in vacuum, at 0 K, with the film strained to the substrate. Indices are on the axes of each space group's standard setting. Each crystal was relaxed beforehand in r²SCAN+rVV10 in VASP. The learned potential PET-MAD ranked its faces and endings, and with D3 chose the arrangement, and but for magnetic metals and some other magnets set the film's thinning and inner displacements and each slab's far face, which DFT holds as they are. r²SCAN+rVV10 in our DFT code (PAW, 480 eV, dipole correction) relaxed up to 6 Å on each side of the interface, and the same atoms of each slab alone, for up to three pairs of endings. The values are those of the pair with the highest work of separation less the cost of its two cuts, which is the potential's less what the bare slabs gain in DFT.", "check_against_measurements": {"summary": "The works were compared with published values for 30 pairs. The 6 pairs of solid elements, whose values rest on estimated surface energies, were 0.27 J/m² off (root mean square), but the 24 of a metal on a carbide, nitride or boride, mostly measured as liquid drops and then raised by 28% (the median by which the solid metals' calculated surface energies exceed their liquids' measured surface tensions), were 1.3 J/m² too high on average, and their differences hardly beat predicting none (1.15 against 1.26 J/m²). The work functions of 41 faces, nearly all of elements, were 0.31 eV off, and 0.11 eV too low on average. Works between other compounds, and the distance, are unchecked. About a fifth of the library was added after this comparison: most of its magnets, ordered alloys and semimetals, every crystal of over 24 atoms, and those with Pr, Nd or a noble gas.", "properties": {"work of separation": {"bar": "missed, with an error in a change of 1.18 J/m², against a bar of 0.45 and 1.44 for predicting no change", "least_change_taken_as_resolved": "1.45 J/m²"}, "contact potential": {"bar": "missed, with an error in a change of 0.41 eV, against a bar of 0.30 and 0.82 for predicting no change", "least_change_taken_as_resolved": "0.45 eV"}}}, "warnings": ["Nothing tests how far the two crystals would react in time, or whether this interface could be grown. Other faces, endings or oxygen contents can give very different values."], "caution": "Some of these results are doubtful; see the notes after them.", "substrate": {"formula": "Co2B", "space_group": "I4/mcm", "lattice_lengths_A": [4.914, 4.914, 4.244], "face": "(211)", "cells_in_the_ending": 1, "outer_planes_before_relaxing": "CoB, Co₂ at 0.5 Å, CoB at 0.9 Å, CoB at 2.0 Å", "on_the_relaxed_bare_face": "each element's outermost atom lies at a depth of 0.0 Å for B and 0.2 Å for Co", "bare_work_function_eV": 5.02}, "film": {"formula": "YZn", "space_group": "Pm-3m", "lattice_lengths_A": [3.553, 3.553, 3.553], "face": "(100)", "cells_in_the_ending": 1, "outer_planes_before_relaxing": "Y, Zn at 1.8 Å", "on_the_relaxed_bare_face": "each element's outermost atom lies at a depth of 0.0 Å for Y and 1.6 Å for Zn", "note": "The lattice lengths are the unstrained crystal's, and the bare levels the strained film's.", "bare_work_function_eV": 3.13}, "fit": "4 cells of YZn(100) on 2 of Co₂B(211), with [001] along [11-3], in 52.5 Å² and 104 atoms; the film is strained by +2.7% and +1.3% in the plane and −1.8% along its normal", "values": {"work_of_separation_J_per_m2": 3.81, "shortest_distance_across_A": 2.6, "contact_potential_eV": -1.89}, "standard_errors": {}, "definitions": {"work_of_separation_J_per_m2": "The energy to part the interface into two relaxed slabs, with the film still strained.", "shortest_distance_across_A": "The shortest distance between an atom of the substrate and one of the film.", "contact_potential_eV": "The film's work function less the substrate's, on the bare faces that join."}, "search": ["the learned potential PET-MAD, with D3's dispersion, relaxed 32 placings of 2 pairs of endings, and has a work of separation of 4.19 J/m² for this one", "Co₂B ends, before relaxing and in one cell of its face, in CoB, Co₂ at 0.5 Å, CoB at 0.9 Å, CoB at 2.0 Å", "YZn ends, before relaxing and in one cell of its face, in Y, Zn at 1.8 Å", "the potential has no spin, and was given Ni in place of Co", "in the search, ferromagnetic Co₂B kept its bulk's structure throughout"], "other_endings": ["in the same DFT with YZn ending in Zn, Y at 1.8 Å, which ranks 0.13 J/m² behind: contact potential −0.72 eV and work of separation 3.68 J/m², with a bare work function of 4.30 eV for YZn and Zn–B nearest across (its joined cell's furthest atom, of Zn, moved 0.83 Å)"], "bonding": "shortest distance across 2.60 Å (Y–Co, the film's atom first); contacts within 1.17 times their covalent radii and 0.7 Å of both atoms' shortest: Y–Co 34.3 per nm² at 2.60–3.32 Å, Y–B 11.4 per nm² at 2.63–2.79 Å", "structure": {"cell_A": [[3.318, 6.449, 0.0], [-4.825, 6.449, 0.0], [0.0, 0.0, 38.4]], "symbols": "B Co Co Co Co B B Co Co Co Co B B Co Co Co Co B B Co Co Co Co B B Co Co Co Co B B Co Co Co Co B B Co Co Co Co B B Co Co Co Co B B Co Co Co Co B B Co Co Co Co B B Co Co Co Co B B Co Co Co Co B Zn Y Zn Y Zn Y Zn Y Zn Y Zn Y Zn Y Zn Y Zn Y Zn Y Zn Y Zn Y Zn Y Zn Y Zn Y Zn Y", "substrate_atoms": 72, "positions_from_the_learned_potential_A": [[0.9, 3.12, 6.89], [3.05, 6.1, 7.05], [-1.88, 9.87, 7.37], [-2.99, 7.74, 7.39], [0.97, 5.07, 7.71], [-0.95, 8.04, 7.87], [-2.06, 6.52, 8.85], [0.84, 3.05, 9.01], [-4.1, 6.82, 9.32], [-1.88, 11.14, 9.34], [-1.99, 8.47, 9.66], [0.9, 4.99, 9.82], [-0.2, 3.47, 10.8], [1.94, 6.44, 10.96], [1.83, 3.77, 11.27], [0.73, 1.64, 11.3], [-0.13, 5.41, 11.61], [-2.06, 8.39, 11.77], [-3.17, 6.86, 12.75], [-0.27, 3.39, 12.91], [-1.13, 7.17, 13.23], [1.83, 5.03, 13.25], [-3.1, 8.81, 13.57], [-0.2, 5.34, 13.72], [-2.06, 10.26, 14.7], [-3.24, 6.79, 14.86], [0.73, 4.12, 15.18], [-1.13, 8.43, 15.2], [2.83, 5.76, 15.52], [-3.17, 8.74, 15.68], [-4.27, 7.21, 16.65], [-2.13, 10.19, 16.81], [-2.24, 7.52, 17.13], [0.73, 5.38, 17.15], [0.62, 2.71, 17.47], [2.76, 5.69, 17.63], [0.15, 9.57, 6.89], [-1.02, 6.1, 7.05], [-1.13, 3.43, 7.37], [1.08, 7.74, 7.39], [-3.1, 5.07, 7.71], [-0.2, 1.6, 7.87], [2.01, 6.52, 8.85], [0.08, 9.49, 9.01], [-0.02, 6.82, 9.32], [-1.13, 4.69, 9.34], [-1.24, 2.02, 9.66], [-3.17, 4.99, 9.82], [-0.95, 9.92, 10.8], [-2.13, 6.44, 10.96], [-2.24, 3.77, 11.27], [-0.02, 8.09, 11.3], [-0.89, 11.86, 11.61], [-1.31, 1.94, 11.77], [0.9, 6.86, 12.75], [-1.02, 9.84, 12.91], [-0.38, 0.72, 13.23], [-2.24, 5.03, 13.25], [0.97, 8.81, 13.57], [-0.95, 11.79, 13.72], [-1.31, 3.81, 14.7], [0.84, 6.79, 14.86], [-0.02, 10.57, 15.18], [-0.38, 1.98, 15.2], [-1.24, 5.76, 15.52], [0.9, 8.74, 15.68], [-0.2, 7.21, 16.65], [-1.38, 3.74, 16.81], [1.83, 7.52, 17.13], [-3.34, 5.38, 17.15], [-0.13, 9.16, 17.47], [-1.31, 5.69, 17.63], [-1.27, 8.19, 31.51], [-0.48, 5.77, 29.97], [-1.27, 8.2, 28.19], [-0.48, 5.78, 26.47], [-1.27, 8.19, 24.73], [-0.51, 5.69, 22.88], [-1.48, 8.23, 21.49], [0.09, 6.95, 19.37], [-2.93, 4.96, 31.51], [1.17, 9.0, 29.97], [-2.93, 4.97, 28.19], [1.18, 9.0, 26.47], [-2.93, 4.97, 24.73], [1.14, 8.93, 22.85], [-3.1, 5.08, 21.44], [-1.56, 3.62, 19.36], [1.97, 6.58, 31.51], [-2.07, 10.61, 29.97], [1.97, 6.58, 28.19], [-2.06, 10.61, 26.47], [1.97, 6.58, 24.73], [-2.04, 10.64, 23.08], [2.16, 6.48, 21.43], [-2.11, 10.27, 19.43], [0.31, 3.35, 31.51], [-3.73, 7.38, 29.97], [0.31, 3.36, 28.19], [-3.72, 7.39, 26.47], [0.31, 3.36, 24.73], [-3.72, 7.42, 23.1], [0.52, 3.26, 21.42], [-3.88, 7.15, 19.37]], "relaxed_positions_A": [[0.9, 3.12, 6.89], [3.05, 6.1, 7.05], [-1.88, 9.87, 7.37], [-2.99, 7.74, 7.39], [0.97, 5.07, 7.71], [-0.95, 8.04, 7.87], [-2.06, 6.52, 8.85], [0.84, 3.05, 9.01], [-4.1, 6.82, 9.32], [-1.88, 11.14, 9.34], [-1.99, 8.47, 9.66], [0.9, 4.99, 9.82], [-0.2, 3.47, 10.8], [1.94, 6.44, 10.96], [1.83, 3.77, 11.27], [0.73, 1.64, 11.3], [-0.13, 5.41, 11.61], [-2.06, 8.39, 11.77], [-3.17, 6.86, 12.75], [-0.26, 3.38, 12.9], [-1.13, 7.17, 13.22], [1.83, 5.04, 13.24], [-3.09, 8.8, 13.57], [-0.21, 5.33, 13.71], [-2.04, 10.28, 14.66], [-3.25, 6.79, 14.88], [0.73, 4.11, 15.16], [-1.13, 8.41, 15.18], [2.82, 5.78, 15.51], [-3.15, 8.71, 15.69], [-4.28, 7.16, 16.76], [-2.13, 10.22, 16.75], [-2.21, 7.57, 17.2], [0.71, 5.29, 17.22], [0.62, 2.75, 17.39], [2.75, 5.8, 17.55], [0.15, 9.57, 6.89], [-1.02, 6.1, 7.05], [-1.13, 3.43, 7.37], [1.08, 7.74, 7.39], [-3.1, 5.07, 7.71], [-0.2, 1.6, 7.87], [2.01, 6.52, 8.85], [0.08, 9.49, 9.01], [-0.02, 6.82, 9.32], [-1.13, 4.69, 9.34], [-1.24, 2.02, 9.66], [-3.17, 4.99, 9.82], [-0.95, 9.92, 10.8], [-2.13, 6.44, 10.96], [-2.24, 3.77, 11.27], [-0.02, 8.09, 11.3], [-0.89, 11.86, 11.61], [-1.31, 1.94, 11.77], [0.9, 6.86, 12.75], [-1.01, 9.83, 12.91], [-0.37, 0.72, 13.22], [-2.25, 5.04, 13.24], [0.98, 8.81, 13.58], [-0.96, 11.78, 13.72], [-1.29, 3.84, 14.64], [0.83, 6.78, 14.88], [-0.03, 10.57, 15.19], [-0.37, 1.96, 15.21], [-1.26, 5.79, 15.49], [0.91, 8.7, 15.69], [-0.2, 7.15, 16.73], [-1.36, 3.76, 16.7], [1.84, 7.58, 17.21], [-3.37, 5.29, 17.26], [-0.15, 9.18, 17.38], [-1.33, 5.74, 17.52], [-1.27, 8.19, 31.53], [-0.49, 5.77, 29.99], [-1.27, 8.19, 28.21], [-0.48, 5.77, 26.49], [-1.27, 8.19, 24.75], [-0.5, 5.72, 22.94], [-1.5, 8.23, 21.53], [0.07, 6.96, 19.39], [-2.93, 4.96, 31.53], [1.17, 8.99, 29.99], [-2.93, 4.97, 28.21], [1.18, 9.0, 26.49], [-2.93, 4.97, 24.75], [1.15, 8.95, 22.91], [-3.1, 5.06, 21.47], [-1.51, 3.63, 19.29], [1.97, 6.57, 31.53], [-2.07, 10.61, 29.99], [1.97, 6.58, 28.21], [-2.07, 10.61, 26.49], [1.97, 6.58, 24.75], [-2.04, 10.65, 23.14], [2.15, 6.47, 21.48], [-2.07, 10.31, 19.4], [0.31, 3.35, 31.53], [-3.73, 7.38, 29.99], [0.31, 3.36, 28.21], [-3.72, 7.39, 26.49], [0.31, 3.36, 24.75], [-3.73, 7.42, 23.15], [0.55, 3.27, 21.42], [-3.89, 7.2, 19.44]], "largest_force_eV_per_A": 0.025}, "notes_on_the_results": {"warnings": ["The joined cell has rearranged, moving an atom of Y in YZn by 1.3 Å, and another search could end elsewhere."]}, "run_times": ["structure search with the learned potential PET-MAD and D3 (104 atoms): 176 s on 16 vCPUs (AMD EPYC).", "r²SCAN+rVV10 relaxation of a slab in our DFT code, 5 runs (32 to 104 atoms): 47 to 1,367 s each on 16 vCPUs (AMD EPYC, Intel Xeon).", "r²SCAN+rVV10 single point of a slab in our DFT code, 2 runs (104 atoms): 1,035 to 1,907 s each on 60 vCPUs (Intel Xeon).", "r²SCAN+rVV10 single point of a slab in our DFT code, 3 runs (32 to 72 atoms): 19 to 798 s each on 16 vCPUs (AMD EPYC, Intel Xeon)."]}